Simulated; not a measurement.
{"subject": "A step of wet etching: the Ge–Si bond of GeH₂(OH)–SiH₃, attacked in water by H₂O₂ with F⁻, as an oxidant, with 3 further water molecules", "context": "The cluster is a free molecule that stands for one site of SiGe, with no lattice to hold it. The etchant is met in buffered HF with H₂O₂. Clusters and etchants are crossed systematically, so this needn't be a workable etch, and one step's rate isn't a film's etch rate.", "cluster_smiles": "[OH][GeH2:1][SiH3:2]", "etchant_smiles": "[OH:3][OH:4].[F-]", "numbered_atoms": "1 is the centre, 2 leaves it, and 3 or an atom like it attacks, and parts from 4. Protons on N, O, S and halogens are free to move, so the names are of the starting forms.", "total_charge": -1, "method": {"search": "A learned potential (OrbMol-v2), with a correction for the solvent that we fitted to DFT, searched at random for the complexes, intermediates and saddles, with protons passing directly or by way of the other molecules. It kept only paths on which the named etchant breaks the named bond, though a water may bind the centre too, and which leave the cluster's other bonds whole. So an attack by another of the molecules, on another bond or on a capping group may be faster. Most of that search ran on a quicker network that we taught to copy the potential, which then refined the lowest. All structures are closed shells, so no path by way of radicals, or of the solid's own electrons and holes, was searched.", "structures_and_vibrations": "B3LYP-D4 in PySCF, in a C-PCM continuum of water with SMD's radii (but at least 2 Å for metals), then converged the lowest candidates, followed each saddle downhill to both its ends by relaxations in short steps, and gave the vibrations, by differences of its forces. Its basis is def2-SVP on H to F, and def2-TZVP on heavier atoms without the main groups' f functions, with diffuse functions on N, chalcogens and halogens. Every structure, vibration and energy here is from DFT or beyond. ", "energies": "Final energies are single points by PySCF, in the def2-TZVPD basis with density fitting, in SMD's continuum of water at 25 °C, with SMD18's radii for Br and I and at least 2 Å for each metal. Elements past Kr have def2's scalar-relativistic core potentials, and there is no other relativity, no spin–orbit coupling and no counterpoise correction. The second continuum is C-PCM, with 1.2 times the van der Waals radii (1.32 Å for H, and at least 2.4 Å for metals) and no surface tensions. The values in a vacuum are on the same structures. There most ions with two or more negative charges don't bind their last electrons, which only the basis holds in. CCSD(T) is a composite estimate of its basis limit in a vacuum, with ωB97M-V's solvation energy added: Hartree–Fock in quadruple zeta, MP2's correlation extrapolated from triple and quadruple zeta (both by PySCF), and Psi4's DLPNO-CCSD(T) less its local MP2 in triple zeta, with its normal cut-offs, but for a tight one on pairs and looser ones on triples. The bases are jun-cc-pV(n+d)Z for H, B to F and Al to Cl, cc-pwCVnZ for the d block, and aug-cc-pwCVnZ less its highest diffuse shell for the heavier p block, with core potentials from Cu on. The d block's outer cores and the heavier p block's d shells are correlated, and other cores are frozen. On 14 small reactions of ours, the local approximation was 0.014 eV (0.6% of their mean size) from canonical CCSD(T) on average, and at most 0.04 eV (3%), and bound every complex a little too weakly.", "charges_and_bond_orders": "Charges, Wiberg's bond orders (both in intrinsic atomic orbitals) and frontier levels are ωB97M-V's in SMD. Atoms are numbered by their lines in that point's own structure, and angles are in degrees.", "free_energies": "A free energy adds to each method's energy the zero-point and thermal terms of a rigid rotor and harmonic oscillator, with Grimme's free-rotor entropy for soft modes, at 1 mol/L. Each state is the lowest arrangement that was found for it, with no symmetry number or entropy of conformers, so values are for one bond. Changes of conformer and of hydrogen bonds, the moves of protons away from an intermediate's centre or within the reactants' and products' complexes, and a metal's uptake of water are all taken to be fast.", "barriers_and_rates": "The barrier is the largest rise in free energy along the path, from the separate reactants, their complex, or any intermediate that is reached before that rise's top. B3LYP-D4, with estimated thermal terms, judges which minima off the path are so reached. But where such a minimum seemed deep enough to raise the barrier, and its way in lay within about 30 kJ/mol of that top, ωB97M-V at 25 °C settles it for all methods. Every method's barrier is along the path that is lowest by ωB97M-V, which needn't be its own lowest. Rates are Eyring's, with no tunnelling or recrossing. The continuum is that of pure water at 25 °C at every temperature, which is a rough stand-in for a hot or concentrated bath, and its own entropy is counted in the energy. Bringing molecules together costs a gas's entropy here, so a barrier from the separate reactants probably grows too fast with temperature, by roughly 15 kJ/mol in 100 K, and these rates give no reliable activation energy."}, "known_errors": "These calculations missed their check against measurements, in every method. On 31 measured rates of molecules in water, ωB97M-V's barriers are 13 kJ/mol (17%) off on average, which is over a hundredfold in rate. It orders 49 of 53 clearly different pairs of molecules' rates rightly, but its differences are about as far off as the measured ones are large. Against 19 etch rates of Si, Ge and their compounds, each taken as one site's barrier, it's 27 kJ/mol (30%) off, and orders only 16 of 21 clear pairs rightly, so it doesn't predict selectivities. Its 22 activation energies are 30 kJ/mol (51%) too low on average. No molecule tested an oxidation, fluoride's attack on Si, or any bond of Si or Ge but Si–O, and nothing tested HfO₂, ZrO₂, a low-k film or any III–V compound but AlN. For bonds of Ge, ωB97M-V rightly makes SiGe slower than Si in TMAH, but with a barrier 40 kJ/mol (46%) too high. That of Ge in H₂O₂ is 57 (83%) too high, which wrongly makes it slower than Si there, though it really etches far faster. In our oxidations by peroxides, ωB97M-V is on average 14 kJ/mol (about 12% of the barrier) above CCSD(T) at 100 highest saddles whose O–O is over 1.7 Å, by up to 49, but on average level with it at 292 shorter ones. So a barrier with a long O–O is probably too high, and its choice between two mechanisms with unlike O–O lengths is unreliable. The products' complex is the lowest oxidised form that was found, which may lie further steps beyond the last saddle. In our own tests, three new searches in place of the one, with an earlier and less thorough way of following them up, moved 102 barriers by 4 kJ/mol (6%) on average, 13 of them by over 10, and by at most 26. Converging and vibrating the structures again in a triple-zeta basis on every atom moved 21 smaller cases' barriers by 1.2 kJ/mol (1.4%) on average, and by at most 4. The forces leave out the grid's response. Adding it, on a finer grid, moved 34 structures' free energies by 0.3 kJ/mol on average (0.4% of a typical barrier), and by at most 3.", "separate_reactants": {"about": "The zero of every level is the cluster alone at 1 mol/L, and the etchant together with its waters at 1 mol/L, each in the continuum. That leaves out the coming together of F⁻ and H₂O₂ from a dilute bath, whose free energy is −6 kJ/mol by ωB97M-V at 1 mol/L, from three waters round each. The etchant's waters are arranged as in a further search, for forms with fewer hydrogen bonds, whose softer vibrations lower the free energy. ", "cluster": {"centre": "Ge2", "centre's_charge": 0.67, "centre's_neighbours": [{"atoms": "Ge2–Si3", "group": "SiH₃, which leaves", "length_ang": 2.39, "bond_order": 0.98, "charge": 0.43}, {"atoms": "Ge2–O1", "group": "OH", "length_ang": 1.836, "bond_order": 0.74, "charge": -0.9, "hydrogen_bonds_accepted": 0, "angle_from_the_leaving_atom": 104}, {"atoms": "Ge2–H5", "group": "H", "length_ang": 1.544, "bond_order": 0.93, "charge": -0.11, "angle_from_the_leaving_atom": 114}, {"atoms": "Ge2–H6", "group": "H", "length_ang": 1.544, "bond_order": 0.93, "charge": -0.11, "angle_from_the_leaving_atom": 114}], "highest_filled_eV": -10.157, "lowest_empty_eV": 1.017}, "etchant_with_its_waters": {"molecules": "H₂O₂ + F⁻ + 3 H₂O", "highest_filled_eV": -10.671, "imaginary_modes_counted_as_real_per_cm": ["10i"]}}, "mechanism": "oxidation in several steps", "lowest_path_found": [{"point": "the reactants' complex", "molecules": "GeSiH₆O + H₂O₂ + F⁻ + 3 H₂O", "free_energy_at_25_C_kJ_per_mol": {"ωB97M-V": 28.0, "PBE0-D3(BJ)": 23.5, "r²SCAN-D4": 19.2, "LC-ωPBE-D3(BJ)": 31.1, "ωB97M-V in C-PCM": 26.3}, "energy_without_thermal_terms_by_ωB97M-V_kJ_per_mol": -48.2, "centre": "Ge2", "centre's_charge": 0.65, "centre's_neighbours": [{"atoms": "Ge2–Si3", "group": "SiH₃, which leaves", "length_ang": 2.396, "bond_order": 0.97, "charge": 0.4}, {"atoms": "Ge2–O1", "group": "OH", "length_ang": 1.832, "bond_order": 0.74, "charge": -0.87, "hydrogen_bonds_accepted": 1, "angle_from_the_leaving_atom": 109}, {"atoms": "Ge2–H11", "group": "H", "length_ang": 1.54, "bond_order": 0.95, "charge": -0.09, "angle_from_the_leaving_atom": 113}, {"atoms": "Ge2–H12", "group": "H", "length_ang": 1.543, "bond_order": 0.94, "charge": -0.1, "angle_from_the_leaving_atom": 113}]}, {"point": "saddle 1", "what": "Between the two ends of its descents, Si3–O4 forms, H16 moves from O4 to O8 and H21 moves from O8 to F6.", "unstable_mode_per_cm": "261i", "that_mode_mostly_changes": ["O4–H16", "O8–H21", "F6–H21", "O8–H16"], "free_energy_at_25_C_kJ_per_mol": {"ωB97M-V": 87.9, "PBE0-D3(BJ)": 80.6, "r²SCAN-D4": 69.9, "LC-ωPBE-D3(BJ)": 92.7, "ωB97M-V in C-PCM": 75.2}, "energy_without_thermal_terms_by_ωB97M-V_kJ_per_mol": 19.2, "centre": "Ge2", "centre's_charge": 0.63, "centre's_neighbours": [{"atoms": "Ge2–Si3", "group": "SiH₃(O), which leaves", "length_ang": 2.392, "bond_order": 0.97, "charge": 0.48}, {"atoms": "Ge2–O1", "group": "OH", "length_ang": 1.857, "bond_order": 0.7, "charge": -0.85, "hydrogen_bonds_accepted": 1, "angle_from_the_leaving_atom": 109}, {"atoms": "Ge2–H11", "group": "H", "length_ang": 1.548, "bond_order": 0.93, "charge": -0.11, "angle_from_the_leaving_atom": 114}, {"atoms": "Ge2–H12", "group": "H", "length_ang": 1.545, "bond_order": 0.95, "charge": -0.1, "angle_from_the_leaving_atom": 115}], "other_changing_bonds": [{"atoms": "Si3–O4", "length_ang": 2.358, "bond_order": 0.15}, {"atoms": "O4–H16", "length_ang": 1.376, "bond_order": 0.29}, {"atoms": "F6–H21", "length_ang": 1.116, "bond_order": 0.43}, {"atoms": "O8–H16", "length_ang": 1.092, "bond_order": 0.56}, {"atoms": "O8–H21", "length_ang": 1.237, "bond_order": 0.4}]}, {"point": "intermediate 1", "what": "an intermediate with the bond whole", "molecules": "GeSiH₇O₃⁻ + HF + 3 H₂O", "free_energy_at_25_C_kJ_per_mol": {"ωB97M-V": 75.7, "PBE0-D3(BJ)": 69.4, "r²SCAN-D4": 57.6, "LC-ωPBE-D3(BJ)": 88.9, "ωB97M-V in C-PCM": 57.4}, "energy_without_thermal_terms_by_ωB97M-V_kJ_per_mol": -1.6, "centre": "Ge2", "centre's_charge": 0.52, "centre's_neighbours": [{"atoms": "Ge2–Si3", "group": "SiH₃(O), which leaves", "length_ang": 2.416, "bond_order": 0.86, "charge": 0.63}, {"atoms": "Ge2–O1", "group": "OH", "length_ang": 1.901, "bond_order": 0.61, "charge": -0.78, "hydrogen_bonds_accepted": 1, "angle_from_the_leaving_atom": 122}, {"atoms": "Ge2–H11", "group": "H", "length_ang": 1.549, "bond_order": 0.95, "charge": -0.1, "angle_from_the_leaving_atom": 112}, {"atoms": "Ge2–H12", "group": "H", "length_ang": 1.552, "bond_order": 0.94, "charge": -0.11, "angle_from_the_leaving_atom": 114}]}, {"point": "saddle 2", "what": "Between the two ends of its descents, Ge2–O4 forms, Ge2–Si3 breaks and O4–O5 breaks.", "unstable_mode_per_cm": "352i", "that_mode_mostly_changes": ["O4–O5", "Ge2–O4"], "free_energy_at_25_C_kJ_per_mol": {"ωB97M-V": 98.6, "PBE0-D3(BJ)": 85.4, "r²SCAN-D4": 58.2, "LC-ωPBE-D3(BJ)": 124.1, "ωB97M-V in C-PCM": 78.2}, "energy_without_thermal_terms_by_ωB97M-V_kJ_per_mol": 31.2, "centre": "Ge2", "centre's_charge": 0.46, "centre's_neighbours": [{"atoms": "Ge2–Si3", "group": "SiH₃(O), which leaves", "length_ang": 2.596, "bond_order": 0.56, "charge": 0.77}, {"atoms": "Ge2–O1", "group": "OH", "length_ang": 1.893, "bond_order": 0.65, "charge": -0.81, "hydrogen_bonds_accepted": 1, "angle_from_the_leaving_atom": 114}, {"atoms": "Ge2–O4", "group": "O(O)(Si)", "length_ang": 2.651, "bond_order": 0.14, "charge": -0.56, "hydrogen_bonds_accepted": 1, "angle_from_the_leaving_atom": 39}, {"atoms": "Ge2–H11", "group": "H", "length_ang": 1.568, "bond_order": 0.93, "charge": -0.13, "angle_from_the_leaving_atom": 110}, {"atoms": "Ge2–H12", "group": "H", "length_ang": 1.566, "bond_order": 0.92, "charge": -0.14, "angle_from_the_leaving_atom": 126}], "other_changing_bonds": [{"atoms": "O4–O5", "length_ang": 1.587, "bond_order": 0.85}]}, {"point": "the products' complex", "molecules": "GeSiH₆O₂ + F⁻ + 4 H₂O", "free_energy_at_25_C_kJ_per_mol": {"ωB97M-V": -414.8, "PBE0-D3(BJ)": -398.6, "r²SCAN-D4": -414.7, "LC-ωPBE-D3(BJ)": -403.9, "ωB97M-V in C-PCM": -420.3}, "energy_without_thermal_terms_by_ωB97M-V_kJ_per_mol": -502.9, "centre": "Ge2", "centre's_charge": 1.17, "centre's_neighbours": [{"atoms": "Ge2–Si3", "group": "SiH₃(O), which leaves", "length_ang": 3.196, "bond_order": 0, "charge": 1.02}, {"atoms": "Ge2–O1", "group": "OH", "length_ang": 1.791, "bond_order": 0.8, "charge": -0.88, "hydrogen_bonds_accepted": 1}, {"atoms": "Ge2–O4", "group": "O(Si)", "length_ang": 1.82, "bond_order": 0.68, "charge": -0.98, "hydrogen_bonds_accepted": 1}, {"atoms": "Ge2–H11", "group": "H", "length_ang": 1.528, "bond_order": 0.92, "charge": -0.09}, {"atoms": "Ge2–H12", "group": "H", "length_ang": 1.529, "bond_order": 0.91, "charge": -0.1}]}], "barrier": {"at_25_C_kJ_per_mol": {"ωB97M-V": 98.6, "PBE0-D3(BJ)": 85.4, "r²SCAN-D4": 69.9, "LC-ωPBE-D3(BJ)": 124.1, "ωB97M-V in C-PCM": 78.2}, "range_over_the_methods_kJ_per_mol": 54.2, "that_range_as_percent_of_ωB97M-V's_barrier": 55, "by_ωB97M-V_it_runs": "from the separate reactants to saddle 2", "its_parts_by_ωB97M-V_kJ_per_mol": {"energy_in_a_vacuum": -36.3, "the_continuum": 67.4, "zero_point_energy": 4.0, "thermal_enthalpy": -6.7, "minus_T_times_entropy": 70.1}, "the_same_rise_by_the_structures'_B3LYP-D4_kJ_per_mol": 87.5}, "rates": [{"celsius": 25, "barrier_by_ωB97M-V_kJ_per_mol": 98.6, "log10_of_the_rate_per_second_with_1_mol_per_L_of_etchant_with_its_parts_together": {"ωB97M-V": -4.5, "PBE0-D3(BJ)": -2.2, "r²SCAN-D4": 0.6, "LC-ωPBE-D3(BJ)": -8.9, "ωB97M-V in C-PCM": -0.9}}, {"celsius": 80, "barrier_by_ωB97M-V_kJ_per_mol": 110.9, "log10_of_the_rate_per_second_with_1_mol_per_L_of_etchant_with_its_parts_together": {"ωB97M-V": -3.5, "PBE0-D3(BJ)": -1.6, "r²SCAN-D4": 0.5, "LC-ωPBE-D3(BJ)": -7.3, "ωB97M-V in C-PCM": -0.5}}], "another_path": {"mechanism": "oxidation in several steps", "points": ["the reactants' complex", {"point": "saddle 3", "what": "Between the two ends of its descents, Si3–F6 forms.", "unstable_mode_per_cm": "103i", "that_mode_mostly_changes": ["Si3–F6"], "free_energy_at_25_C_kJ_per_mol": {"ωB97M-V": 58.6, "PBE0-D3(BJ)": 58.4, "r²SCAN-D4": 53.3, "LC-ωPBE-D3(BJ)": 65.6, "ωB97M-V in C-PCM": 50.9}, "energy_without_thermal_terms_by_ωB97M-V_kJ_per_mol": -16.3, "centre": "Ge2", "centre's_charge": 0.56, "centre's_neighbours": [{"atoms": "Ge2–Si3", "group": "SiH₃(F), which leaves", "length_ang": 2.428, "bond_order": 0.89, "charge": 0.52}, {"atoms": "Ge2–O1", "group": "OH", "length_ang": 1.87, "bond_order": 0.69, "charge": -0.87, "hydrogen_bonds_accepted": 1, "angle_from_the_leaving_atom": 105}, {"atoms": "Ge2–H11", "group": "H", "length_ang": 1.555, "bond_order": 0.94, "charge": -0.12, "angle_from_the_leaving_atom": 120}, {"atoms": "Ge2–H12", "group": "H", "length_ang": 1.551, "bond_order": 0.95, "charge": -0.11, "angle_from_the_leaving_atom": 119}], "other_changing_bonds": [{"atoms": "Si3–F6", "length_ang": 2.315, "bond_order": 0.13}]}, {"point": "intermediate 2", "what": "an intermediate with the bond whole", "molecules": "GeSiH₆OF⁻ + H₂O₂ + 3 H₂O", "free_energy_at_25_C_kJ_per_mol": {"ωB97M-V": 37.8, "PBE0-D3(BJ)": 38.6, "r²SCAN-D4": 35.6, "LC-ωPBE-D3(BJ)": 54.2, "ωB97M-V in C-PCM": 25.5}, "energy_without_thermal_terms_by_ωB97M-V_kJ_per_mol": -43.9, "centre": "Ge2", "centre's_charge": 0.39, "centre's_neighbours": [{"atoms": "Ge2–Si3", "group": "SiH₃(F), which leaves", "length_ang": 2.6, "bond_order": 0.69, "charge": 0.77}, {"atoms": "Ge2–O1", "group": "OH", "length_ang": 1.924, "bond_order": 0.63, "charge": -0.81, "hydrogen_bonds_accepted": 2, "angle_from_the_leaving_atom": 107}, {"atoms": "Ge2–H11", "group": "H", "length_ang": 1.58, "bond_order": 0.94, "charge": -0.15, "angle_from_the_leaving_atom": 122}, {"atoms": "Ge2–H12", "group": "H", "length_ang": 1.581, "bond_order": 0.93, "charge": -0.15, "angle_from_the_leaving_atom": 124}]}, {"point": "held point 1", "what": "No lower saddle was found for this part, in which Ge2–Si3 breaks. In its place this is the structure relaxed with Ge2–Si3 held apart, from which DFT falls to the bonded side when it's let go.", "force_left_on_that_bond_eV_per_ang": 0.14, "free_energy_at_25_C_kJ_per_mol": {"ωB97M-V": 53.5, "PBE0-D3(BJ)": 63.3, "r²SCAN-D4": 57.5, "LC-ωPBE-D3(BJ)": 83.1, "ωB97M-V in C-PCM": 38.5}, "energy_without_thermal_terms_by_ωB97M-V_kJ_per_mol": -19.1, "note": "By ωB97M-V, with the thermal terms, it lies under a neighbouring minimum, and so is no barrier from that side.", "centre": "Ge2", "centre's_charge": 0.05, "centre's_neighbours": [{"atoms": "Ge2–Si3", "group": "SiH₃(F), which leaves", "length_ang": 3.905, "bond_order": 0.07, "charge": 1.07}, {"atoms": "Ge2–O1", "group": "OH", "length_ang": 1.971, "bond_order": 0.6, "charge": -0.8, "hydrogen_bonds_accepted": 2, "angle_from_the_leaving_atom": 94}, {"atoms": "Ge2–H11", "group": "H", "length_ang": 1.608, "bond_order": 0.94, "charge": -0.17, "angle_from_the_leaving_atom": 99}, {"atoms": "Ge2–H12", "group": "H", "length_ang": 1.609, "bond_order": 0.94, "charge": -0.17, "angle_from_the_leaving_atom": 163}]}, {"point": "intermediate 3", "what": "an intermediate with the bond broken and nothing in its place", "molecules": "GeH₃O⁻ + SiH₃F + H₂O₂ + 3 H₂O", "free_energy_at_25_C_kJ_per_mol": {"ωB97M-V": 56.8, "PBE0-D3(BJ)": 69.4, "r²SCAN-D4": 57.9, "LC-ωPBE-D3(BJ)": 93.3, "ωB97M-V in C-PCM": 46.1}, "energy_without_thermal_terms_by_ωB97M-V_kJ_per_mol": -22.1, "centre": "Ge2", "centre's_charge": 0.1, "centre's_neighbours": [{"atoms": "Ge2–Si3", "group": "SiH₃(F), which leaves", "length_ang": 5.176, "bond_order": 0, "charge": 1.07}, {"atoms": "Ge2–O1", "group": "OH", "length_ang": 1.965, "bond_order": 0.62, "charge": -0.83, "hydrogen_bonds_accepted": 2, "angle_from_the_leaving_atom": 88}, {"atoms": "Ge2–H11", "group": "H", "length_ang": 1.626, "bond_order": 0.88, "charge": -0.19, "angle_from_the_leaving_atom": 46}, {"atoms": "Ge2–H12", "group": "H", "length_ang": 1.629, "bond_order": 0.89, "charge": -0.2, "angle_from_the_leaving_atom": 46}]}, {"point": "held point 2", "what": "No lower saddle was found for this part, in which Si3–O4 forms and H21 moves from O4 to O1. In its place this is the structure relaxed with Si3–O4 held apart, from which DFT falls to the bonded side when it's let go.", "force_left_on_that_bond_eV_per_ang": 0.11, "free_energy_at_25_C_kJ_per_mol": {"ωB97M-V": 59.3, "PBE0-D3(BJ)": 69.2, "r²SCAN-D4": 59.6, "LC-ωPBE-D3(BJ)": 93.4, "ωB97M-V in C-PCM": 46.7}, "energy_without_thermal_terms_by_ωB97M-V_kJ_per_mol": -10.7, "centre": "Ge2", "centre's_charge": 0.07, "centre's_neighbours": [{"atoms": "Ge2–Si3", "group": "SiH₃(F), which leaves", "length_ang": 5.829, "bond_order": 0, "charge": 1.1}, {"atoms": "Ge2–O1", "group": "OH", "length_ang": 1.965, "bond_order": 0.62, "charge": -0.85, "hydrogen_bonds_accepted": 1, "angle_from_the_leaving_atom": 6}, {"atoms": "Ge2–H11", "group": "H", "length_ang": 1.622, "bond_order": 0.91, "charge": -0.19, "angle_from_the_leaving_atom": 95}, {"atoms": "Ge2–H12", "group": "H", "length_ang": 1.629, "bond_order": 0.9, "charge": -0.2, "angle_from_the_leaving_atom": 101}], "other_changing_bonds": [{"atoms": "Si3–O4", "length_ang": 3.366, "bond_order": 0}]}, {"point": "intermediate 4", "what": "an intermediate with the bond broken and nothing in its place", "molecules": "SiH₄O₂F⁻ + GeH₄O + 3 H₂O", "free_energy_at_25_C_kJ_per_mol": {"ωB97M-V": 36.1, "PBE0-D3(BJ)": 51.2, "r²SCAN-D4": 38.8, "LC-ωPBE-D3(BJ)": 72.4, "ωB97M-V in C-PCM": 20.9}, "energy_without_thermal_terms_by_ωB97M-V_kJ_per_mol": -48.0, "centre": "Ge2", "centre's_charge": 0.06, "centre's_neighbours": [{"atoms": "Ge2–Si3", "group": "SiH₃(F)(O), which leaves", "length_ang": 4.966, "bond_order": 0, "charge": 1.07}, {"atoms": "Ge2–O1", "group": "OH₂", "length_ang": 2.094, "bond_order": 0.47, "charge": -0.69, "hydrogen_bonds_accepted": 0, "angle_from_the_leaving_atom": 48}, {"atoms": "Ge2–H11", "group": "H", "length_ang": 1.604, "bond_order": 0.96, "charge": -0.15, "angle_from_the_leaving_atom": 118}, {"atoms": "Ge2–H12", "group": "H", "length_ang": 1.602, "bond_order": 0.96, "charge": -0.15, "angle_from_the_leaving_atom": 53}]}, {"point": "saddle 4", "what": "Between the two ends of its descents, Si3–F6 breaks.", "unstable_mode_per_cm": "114i", "that_mode_mostly_changes": ["Si3–F6"], "free_energy_at_25_C_kJ_per_mol": {"ωB97M-V": 77.4, "PBE0-D3(BJ)": 94.9, "r²SCAN-D4": 79.4, "LC-ωPBE-D3(BJ)": 115.2, "ωB97M-V in C-PCM": 62.4}, "energy_without_thermal_terms_by_ωB97M-V_kJ_per_mol": -0.3, "centre": "Ge2", "centre's_charge": 0.04, "centre's_neighbours": [{"atoms": "Ge2–Si3", "group": "SiH₃(F)(O), which leaves", "length_ang": 5.342, "bond_order": 0, "charge": 1.01}, {"atoms": "Ge2–O1", "group": "OH₂", "length_ang": 2.076, "bond_order": 0.48, "charge": -0.67, "hydrogen_bonds_accepted": 1, "angle_from_the_leaving_atom": 36}, {"atoms": "Ge2–H11", "group": "H", "length_ang": 1.608, "bond_order": 0.96, "charge": -0.16, "angle_from_the_leaving_atom": 118}, {"atoms": "Ge2–H12", "group": "H", "length_ang": 1.612, "bond_order": 0.96, "charge": -0.17, "angle_from_the_leaving_atom": 110}], "other_changing_bonds": [{"atoms": "Si3–F6", "length_ang": 2.26, "bond_order": 0.16}]}, {"point": "intermediate 5", "what": "an intermediate with the bond broken and nothing in its place", "molecules": "SiH₄O₂ + GeH₄O + F⁻ + 3 H₂O", "free_energy_at_25_C_kJ_per_mol": {"ωB97M-V": 53.9, "PBE0-D3(BJ)": 64.0, "r²SCAN-D4": 53.8, "LC-ωPBE-D3(BJ)": 86.5, "ωB97M-V in C-PCM": 38.4}, "energy_without_thermal_terms_by_ωB97M-V_kJ_per_mol": -26.6, "centre": "Ge2", "centre's_charge": 0.04, "centre's_neighbours": [{"atoms": "Ge2–Si3", "group": "SiH₃(O), which leaves", "length_ang": 4.369, "bond_order": 0, "charge": 1.01}, {"atoms": "Ge2–O1", "group": "OH₂", "length_ang": 2.071, "bond_order": 0.49, "charge": -0.7, "hydrogen_bonds_accepted": 0, "angle_from_the_leaving_atom": 74}, {"atoms": "Ge2–H11", "group": "H", "length_ang": 1.61, "bond_order": 0.96, "charge": -0.16, "angle_from_the_leaving_atom": 137}, {"atoms": "Ge2–H12", "group": "H", "length_ang": 1.609, "bond_order": 0.95, "charge": -0.17, "angle_from_the_leaving_atom": 50}]}, {"point": "saddle 5", "what": "Between the two ends of its descents, Ge2–O4 forms, O4–O5 breaks, H21 moves from O1 to O9 and H22 moves from O9 to O5.", "unstable_mode_per_cm": "367i", "that_mode_mostly_changes": ["O4–O5", "Ge2–O4"], "free_energy_at_25_C_kJ_per_mol": {"ωB97M-V": 107.8, "PBE0-D3(BJ)": 99.3, "r²SCAN-D4": 65.5, "LC-ωPBE-D3(BJ)": 146.2, "ωB97M-V in C-PCM": 90.1}, "energy_without_thermal_terms_by_ωB97M-V_kJ_per_mol": 26.4, "centre": "Ge2", "centre's_charge": 0.34, "centre's_neighbours": [{"atoms": "Ge2–Si3", "group": "SiH₃(O), which leaves", "length_ang": 2.882, "bond_order": 0.31, "charge": 0.87}, {"atoms": "Ge2–O1", "group": "OH₂", "length_ang": 2.012, "bond_order": 0.51, "charge": -0.69, "hydrogen_bonds_accepted": 0, "angle_from_the_leaving_atom": 113}, {"atoms": "Ge2–O4", "group": "O(O)(Si)", "length_ang": 2.513, "bond_order": 0.19, "charge": -0.58, "hydrogen_bonds_accepted": 0, "angle_from_the_leaving_atom": 36}, {"atoms": "Ge2–H11", "group": "H", "length_ang": 1.578, "bond_order": 0.95, "charge": -0.14, "angle_from_the_leaving_atom": 122}, {"atoms": "Ge2–H12", "group": "H", "length_ang": 1.586, "bond_order": 0.92, "charge": -0.15, "angle_from_the_leaving_atom": 128}], "other_changing_bonds": [{"atoms": "O4–O5", "length_ang": 1.604, "bond_order": 0.84}]}, "the products' complex"], "barrier_at_25_C_kJ_per_mol": {"ωB97M-V": 107.8, "PBE0-D3(BJ)": 99.3, "r²SCAN-D4": 79.4, "LC-ωPBE-D3(BJ)": 146.2, "ωB97M-V in C-PCM": 90.1}}, "net_reaction": {"about": "That bond's reaction with the neutral reagent, between separate molecules in the continuum with no explicit water, each at 1 mol/L but for water, which is pure. The path's own products may differ from these, as by taking up water. Against eight measured equilibria, ωB97M-V's net reactions are 28 kJ/mol (109%) too favourable for the four in which HF replaces a borate's OH, and 6 (47%) off on average for the rest.", "smiles": "OO + [OH][GeH2][SiH3] >> O + [OH][GeH2][O][SiH3]", "free_energy_at_25_C_kJ_per_mol": {"ωB97M-V": -450.9, "PBE0-D3(BJ)": -429.9, "r²SCAN-D4": -442.4, "LC-ωPBE-D3(BJ)": -444.5, "CCSD(T)": -459.1, "ωB97M-V in C-PCM": -449.1}, "energy_without_thermal_terms_by_ωB97M-V_kJ_per_mol": -467.2}, "other_saddles_or_held_points": {"about": "These are the structures' own B3LYP-D4 energies, with no thermal terms, above the reactants' complex. None is on the paths above.", "list": [{"between": ["intermediate 5", "an intermediate with the bond whole"], "is_a_saddle": false, "energy_kJ_per_mol": 42.6, "changing_bonds_ang": ["Ge–Si 2.81"]}]}, "starts_in_the_search": 8213, "series": ["Ge–SiH₃, with H or OH on the centre, in which what changes is the number of OH groups on the centre", "MH₂(OH)–M′H₃, in which what changes is the elements M and M′", "GeH₂(OH)–SiH₃ with each etchant"], "structures_ang": {"the separate cluster": ["O 0.934 -1.454 -1.025", "Ge 0.444 0.295 -0.756", "Si -0.856 0.219 1.249", "H 1.469 -1.551 -1.828", "H -0.347 0.748 -2.002", "H 1.740 1.126 -0.638", "H -2.026 -0.675 1.054", "H -1.332 1.587 1.578", "H -0.026 -0.295 2.367"], "the reactants' complex": ["O 0.530 0.559 1.520", "Ge -1.179 1.172 1.763", "Si -2.639 0.051 0.230", "O 1.330 -2.309 -1.067", "O 0.365 -1.403 -1.646", "F 1.276 0.930 -0.953", "O -0.310 2.851 -1.784", "O 3.551 -0.464 -1.015", "O 0.638 -2.138 1.509", "H 0.840 0.738 0.589", "H -1.463 0.823 3.236", "H -1.150 2.704 1.574", "H -2.499 -1.419 0.386", "H -2.314 0.431 -1.168", "H -4.046 0.435 0.518", "H 1.062 -2.326 -0.102", "H 0.720 -0.497 -1.403", "H 0.283 2.116 -1.477", "H -1.174 2.431 -1.905", "H 2.827 0.204 -0.986", "H 3.036 -1.294 -1.046", "H 0.582 -1.145 1.574", "H -0.268 -2.449 1.654"], "saddle 1": ["O -2.109 1.482 -0.131", "Ge -2.870 -0.193 0.123", "Si -1.598 -1.826 -1.075", "O 0.239 -0.445 -0.548", "O 0.256 0.866 -1.182", "F 2.427 1.322 2.220", "O 2.749 1.869 -0.449", "O 0.492 0.033 1.860", "O 2.835 -1.036 -1.049", "H 1.859 -0.936 -0.888", "H -4.322 -0.030 -0.389", "H -2.907 -0.394 1.654", "H -2.714 -2.809 -1.365", "H -0.668 -2.661 -0.277", "H -1.179 -1.427 -2.440", "H 0.381 -0.189 0.797", "H 1.841 1.609 -0.729", "H 2.730 1.745 0.524", "H -2.100 1.999 0.689", "H 0.567 -0.820 2.315", "H 1.517 0.695 2.066", "H -0.578 1.271 -0.818", "H 3.151 -0.125 -0.909"], "intermediate 1": ["O -1.829 1.343 0.017", "Ge -0.623 1.902 1.376", "Si 1.301 0.589 2.020", "O 0.662 -0.716 0.877", "O 1.573 -1.853 0.749", "F -1.139 1.701 -2.217", "O 1.919 -1.612 -1.940", "O -0.679 -1.004 -2.571", "O -1.721 -1.385 0.010", "H -1.979 0.367 0.066", "H -0.214 3.273 0.781", "H -1.587 2.209 2.554", "H 2.597 0.691 1.281", "H 1.569 1.867 2.900", "H 1.300 -0.336 3.196", "H 1.000 -1.353 -2.212", "H 1.788 -1.801 -0.221", "H -1.130 -1.288 -1.746", "H 2.469 -0.844 -2.155", "H -0.799 -0.031 -2.569", "H -1.450 1.561 -1.188", "H -2.199 -2.034 0.547", "H -0.829 -1.246 0.444"], "saddle 2": ["O 1.680 -1.170 0.785", "Ge 1.972 0.594 0.166", "Si 0.665 1.171 -2.002", "O -0.501 0.926 -0.730", "O -2.027 0.973 -1.160", "F 3.207 -2.121 2.350", "O -2.384 -1.705 -0.663", "O -1.203 1.255 1.968", "O -0.876 -1.522 1.679", "H 0.745 -1.312 1.092", "H 3.498 0.446 -0.163", "H 1.948 1.420 1.497", "H 1.525 2.387 -2.184", "H 1.323 0.017 -2.691", "H -0.428 1.498 -3.018", "H 2.534 -1.697 1.672", "H -1.935 1.226 -2.101", "H -1.908 -2.203 -1.345", "H -2.297 -0.759 -0.932", "H -2.132 1.532 1.970", "H -0.932 1.293 1.026", "H -1.061 -0.587 1.921", "H -1.413 -1.662 0.863"], "the products' complex": ["O 1.227 1.343 -0.821", "Ge 0.453 0.811 -2.345", "Si -0.215 -2.293 -1.976", "O -0.515 -0.672 -1.923", "O -0.350 -0.980 2.318", "F -0.478 2.336 0.807", "O 1.974 -0.902 0.708", "O 0.290 1.605 3.163", "O -1.978 0.214 0.370", "H 0.568 1.772 -0.188", "H 1.575 0.385 -3.292", "H -0.579 1.832 -2.825", "H 1.208 -2.552 -2.311", "H -1.076 -2.922 -3.009", "H -0.537 -2.889 -0.657", "H -1.590 -0.141 -0.455", "H -0.997 -0.692 1.632", "H 1.177 -1.008 1.274", "H 1.763 -0.118 0.155", "H -0.014 1.948 2.273", "H -0.314 2.001 3.809", "H -1.470 1.055 0.525", "H -0.122 -0.133 2.767"], "saddle 3": ["O 1.582 1.444 -1.843", "Ge 2.118 1.695 -0.069", "Si 0.493 0.453 1.239", "O -1.012 -0.546 -2.249", "O 0.380 -0.926 -2.305", "F -1.184 -0.828 2.192", "O -2.050 -1.701 -0.079", "O -1.100 2.242 -2.221", "O -0.094 -2.742 3.567", "H 0.744 1.931 -2.003", "H 2.208 3.240 0.084", "H 3.578 1.174 -0.143", "H 0.778 0.795 2.650", "H 0.875 -0.911 0.818", "H -0.729 1.049 0.659", "H -1.339 -0.974 -1.403", "H -1.188 1.261 -2.201", "H -1.726 -1.387 0.818", "H 0.858 -0.065 -2.115", "H -1.429 2.533 -1.356", "H -1.893 -2.657 -0.087", "H 0.630 -3.075 3.016", "H -0.501 -2.007 3.028"], "intermediate 2": ["O 0.925 0.427 2.049", "Ge 2.182 1.129 0.774", "Si 1.010 1.096 -1.545", "O 0.491 -2.471 0.594", "O 0.403 -2.177 2.005", "F 0.156 1.058 -3.102", "O -1.640 0.798 1.308", "O -2.047 -0.649 -2.951", "O -1.868 -1.410 -0.230", "H 1.146 0.682 2.958", "H 2.551 2.475 1.515", "H 3.442 0.251 1.149", "H -0.036 1.960 -0.939", "H 0.940 -0.380 -1.418", "H 2.218 1.723 -2.139", "H -0.386 -2.148 0.251", "H -1.288 -0.044 -3.064", "H -0.696 0.722 1.614", "H 0.644 -1.202 2.042", "H -2.001 -0.924 -2.009", "H -1.652 1.581 0.737", "H -2.642 -1.911 0.071", "H -1.851 -0.585 0.330"], "held point 1": ["O 1.339 0.210 1.407", "Ge 2.430 0.447 -0.218", "Si -0.633 1.160 -2.533", "O -0.715 -2.320 0.785", "O 0.107 -2.052 1.939", "F -1.945 1.654 -3.383", "O 0.831 -2.309 -1.541", "O -0.911 1.651 1.327", "O -2.600 -0.448 1.080", "H 1.836 0.447 2.205", "H 2.858 1.961 0.114", "H 3.772 -0.171 0.417", "H -0.042 2.377 -1.946", "H -1.131 0.222 -1.511", "H 0.267 0.511 -3.508", "H -1.457 -1.651 0.869", "H -0.997 2.107 2.177", "H 1.317 -1.462 -1.441", "H 0.605 -1.207 1.691", "H -0.043 1.156 1.380", "H 0.262 -2.328 -0.739", "H -2.042 0.370 1.165", "H -3.105 -0.327 0.262"], "intermediate 3": ["O 2.455 0.346 -0.546", "Ge 2.084 1.671 0.857", "Si -2.810 -0.011 0.919", "O -0.203 -2.092 0.449", "O -0.626 -1.093 1.389", "F -4.256 0.736 0.601", "O 0.289 -0.681 -1.703", "O -1.114 1.764 -1.694", "O 2.684 -2.138 0.586", "H 1.135 -0.280 -1.352", "H 1.280 0.568 1.740", "H 0.689 2.194 0.197", "H -2.497 -0.656 -0.366", "H -1.949 1.114 1.322", "H -3.161 -0.942 2.008", "H 3.201 0.651 -1.084", "H -0.841 2.320 -2.440", "H -0.312 0.090 -1.796", "H 0.144 -0.465 1.458", "H -0.511 2.025 -0.964", "H -0.110 -1.572 -0.418", "H 1.725 -2.308 0.666", "H 2.705 -1.240 0.171"], "held point 2": ["O -0.074 1.011 -1.489", "Ge -0.334 -0.077 -3.105", "Si 0.553 3.658 1.283", "O 0.006 0.351 0.965", "O 1.374 -0.068 1.149", "F 0.819 5.263 1.443", "O -1.737 -1.594 1.737", "O -1.115 -3.122 -0.472", "O 1.505 -2.217 -0.461", "H -1.395 -1.982 2.557", "H 1.003 -0.949 -2.812", "H -1.270 -1.188 -2.369", "H 0.410 3.118 2.650", "H -0.686 3.515 0.493", "H 1.728 3.103 0.583", "H -0.472 1.883 -1.626", "H -1.407 -2.633 0.336", "H -1.094 -0.877 1.504", "H 1.431 -0.903 0.599", "H -1.284 -2.495 -1.204", "H -0.042 0.622 -0.028", "H 0.619 -2.652 -0.401", "H 1.463 -1.770 -1.332"], "intermediate 4": ["O -0.893 0.401 -1.298", "Ge 0.371 0.787 -2.922", "Si 0.497 2.214 1.833", "O 0.380 0.539 0.982", "O 1.696 -0.068 0.866", "F 0.434 3.778 2.607", "O -1.233 -1.453 1.830", "O -1.284 -2.230 -0.762", "O 1.460 -1.937 -1.123", "H -0.734 -2.025 2.432", "H -0.891 1.218 -3.812", "H 0.593 2.271 -2.359", "H 1.111 1.573 3.027", "H -0.980 2.199 1.629", "H 1.417 2.701 0.770", "H -1.155 -0.555 -1.274", "H -1.367 -2.091 0.218", "H -0.619 -0.701 1.614", "H 1.569 -0.740 0.143", "H -1.973 -2.861 -1.019", "H -0.379 0.516 -0.434", "H 0.515 -2.202 -1.051", "H 1.466 -1.336 -1.896"], "saddle 4": ["O -0.435 0.339 -1.196", "Ge -1.373 0.003 -3.018", "Si 0.748 -2.424 1.243", "O 1.299 -0.808 1.375", "O 2.719 -0.721 1.072", "F -1.077 -1.237 0.635", "O -1.058 2.537 0.145", "O -1.705 0.805 2.150", "O 2.331 0.295 -1.381", "H -1.868 2.954 -0.185", "H -0.611 1.287 -3.614", "H -2.641 0.891 -2.574", "H 0.517 -2.928 -0.129", "H -0.238 -2.787 2.282", "H 1.980 -3.164 1.672", "H -0.694 -0.348 -0.484", "H -0.658 1.225 -0.782", "H -1.086 0.834 2.895", "H 2.681 -0.306 0.163", "H -1.459 -0.014 1.640", "H -1.337 2.014 0.941", "H 1.345 0.338 -1.362", "H 2.620 1.214 -1.488"], "intermediate 5": ["O 1.701 0.937 -0.899", "Ge 2.319 -0.200 -2.515", "Si -1.123 -2.289 -0.818", "O -1.800 -0.790 -0.423", "O -2.337 -0.898 0.927", "F -0.673 0.339 2.316", "O 1.655 -0.324 1.413", "O -0.831 2.800 1.500", "O -0.807 1.766 -1.041", "H 1.716 0.446 -0.019", "H 3.853 0.066 -2.106", "H 2.261 -1.548 -1.637", "H -2.166 -3.337 -0.741", "H -0.009 -2.601 0.104", "H -0.658 -2.079 -2.205", "H 1.622 -1.277 1.236", "H -1.647 -0.381 1.484", "H -1.672 3.173 1.804", "H 0.756 -0.097 1.790", "H -0.796 1.880 1.887", "H 0.758 1.270 -1.006", "H -1.246 0.905 -0.876", "H -0.876 2.239 -0.175"], "saddle 5": ["O 1.962 0.761 -0.300", "Ge 1.740 -0.582 -1.781", "Si -0.875 -1.794 -1.793", "O -0.703 -0.134 -1.397", "O -2.086 0.587 -1.025", "F -0.342 1.161 2.504", "O 1.737 -0.270 2.087", "O -2.168 -0.370 1.516", "O -0.107 2.325 0.174", "H 1.981 0.318 0.611", "H 2.205 0.433 -2.896", "H 3.123 -1.274 -1.432", "H -2.361 -1.938 -1.702", "H -0.348 -2.787 -0.822", "H -0.553 -2.222 -3.180", "H 2.436 -0.009 2.707", "H -2.202 0.240 -0.099", "H -2.995 -0.219 1.997", "H 0.933 0.283 2.334", "H -1.490 0.219 1.959", "H 1.176 1.398 -0.228", "H -0.839 1.910 -0.330", "H -0.222 1.962 1.096"]}, "run_times": ["search by a learned potential (OrbMol-v2) plus a model of solvation, 4 runs (14 to 23 atoms): 145 to 1,647 s each on 16 vCPUs (AMD EPYC, Intel Xeon).", "convergence of saddles, with the descents to their ends, by B3LYP-D4 in C-PCM water, in PySCF, 9 runs (23 atoms): 395 to 635 s each on 8 vCPUs (AMD EPYC, Intel Xeon).", "relaxation of the lowest candidates by B3LYP-D4 in C-PCM water, in PySCF, 8 runs (23 atoms): 239 to 531 s each on 8 vCPUs (AMD EPYC).", "vibrations by B3LYP-D4 in C-PCM water, in PySCF, 14 runs (23 atoms): 417 to 627 s each on 16 vCPUs (AMD EPYC, Intel Xeon).", "def2-TZVPD single points in PySCF, in four functionals in SMD water, and in ωB97M-V also in C-PCM and a vacuum, 20 runs (3 to 23 atoms): 18 to 844 s each on 4 vCPUs (AMD EPYC, Intel Xeon).", "relaxed scan of a bond by B3LYP-D4 in C-PCM water, in PySCF (23 atoms): 111 s on 8 vCPUs (AMD EPYC).", "search by a learned potential (OrbMol-v2) plus a model of solvation, 4 runs (3 to 10 atoms): 10 to 192 s each on 4 vCPUs (AMD EPYC).", "relaxation of the lowest candidates by B3LYP-D4 in C-PCM water, in PySCF, 5 runs (3 to 14 atoms): 17 to 152 s each on 4 vCPUs (AMD EPYC).", "vibrations by B3LYP-D4 in C-PCM water, in PySCF, 5 runs (3 to 14 atoms): 7 to 247 s each on 4 vCPUs (AMD EPYC)."]}